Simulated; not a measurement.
{"formula": "TlCuHgS2", "space_group": "P2/c", "property": "electric field gradients and quadrupole couplings", "method": {"name": "r²SCAN+rVV10", "program": "dft", "known_error": "These runs use's own PAW data, which differ from the ground state's."}, "notes": ["The gradients are for atoms at rest. Vzz is the tensor's principal value of largest size. A coupling is the size of eQVzz/h, for the isotope's tabulated quadrupole moment Q (Stone, IAEA, INDC(NDS)-0833, 2021).", "Spin–orbit coupling is left out, which can move the gradients at and beside Tl and Hg. In our tests it moved some heavy elements' by next to nothing, and Bi's in Bi₂Se₃ by over half.", "We haven't compared a gradient at Tl and Hg with measurement, so the known error doesn't cover it.", "The remaining notes are on the crystal's structure and ground state.", "r²SCAN+rVV10 puts Cu's and Ag's filled d levels too high, so such a compound's gap is typically 0.6 to 1.1 eV too narrow, and can close."], "structure": {"cell": {"a": 6.714, "b": 5.146, "c": 7.234, "beta": 105.6}, "sites": [["Tl", "2e", 0, 0.3102, 0.25], ["Cu", "2b", 0.5, 0.5, 0], ["Hg", "2f", 0.5, 0.9244, 0.25], ["S", "4g", 0.263, 0.2136, 0.9609]], "relaxed_in": "r²SCAN+rVV10", "starting_structure": "a calculated one from the Alexandria database"}, "values": {"sites": {"Tl": {"Vzz_1e21_V_per_m2": 4.15, "asymmetry": 0.22}, "Cu": {"Vzz_1e21_V_per_m2": -10.2, "asymmetry": 0.13, "isotope": "63Cu", "quadrupole_coupling_size_MHz": 54.4, "highest_NQR_line_MHz": 27.3}, "Hg": {"Vzz_1e21_V_per_m2": -18.1, "asymmetry": 0.33, "Vzz_axis": "at 20° to its shortest bond (to S)", "isotope": "201Hg", "quadrupole_coupling_size_MHz": 170, "highest_NQR_line_MHz": 86.2}, "S": {"Vzz_1e21_V_per_m2": 6.9, "asymmetry": 0.4, "isotope": "33S", "quadrupole_coupling_size_MHz": 11.6, "highest_NQR_line_MHz": 5.94}}}, "ground_state": {"method": "r²SCAN+rVV10", "program": "dft", "energy_above_hull_meV_per_atom": 71, "magnetic_order": "none"}, "run_times": {"this_property": ["r²SCAN+rVV10 single point with electric field gradients (10 atoms, 150 k-points): 29 s on 4 vCPUs (Intel Xeon)."]}}